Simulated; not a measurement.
{"formula": "CdGaAsS", "space_group": "R3m", "property": "electric field gradients and quadrupole couplings", "method": {"name": "r²SCAN", "program": "dft", "known_error": "In our tests on 74 crystals, 83 quadrupole couplings of various elements lay typically 10% from the measured ones, and within 25% four times in five, though small ones can be far off."}, "notes": ["The gradients are for atoms at rest. Vzz is the tensor's principal value of largest size. A coupling is the size of eQVzz/h, for the isotope's tabulated quadrupole moment Q (Stone, IAEA, INDC(NDS)-0833, 2021)."], "values": {"sites": {"Cd": {"Vzz_1e21_V_per_m2": -6.66, "asymmetry": 0.0}, "Ga": {"Vzz_1e21_V_per_m2": 3.56, "asymmetry": 0.0, "isotope": "69Ga", "quadrupole_coupling_size_MHz": 14.7, "highest_NQR_line_MHz": 7.36}, "As": {"Vzz_1e21_V_per_m2": -4.66, "asymmetry": 0.0, "Vzz_axis": "along c (towards a neighbouring Cd)", "isotope": "75As", "quadrupole_coupling_size_MHz": 35.0, "highest_NQR_line_MHz": 17.5}, "S": {"Vzz_1e21_V_per_m2": 4.64, "asymmetry": 0.0, "isotope": "33S", "quadrupole_coupling_size_MHz": 7.78, "highest_NQR_line_MHz": 3.89}}}, "structure": {"cell": {"a": 4.05, "c": 20.21}, "sites": [["Cd", "3a", 0, 0, 0], ["Ga", "3a", 0, 0, 0.4997], ["As", "3a", 0, 0, 0.8709], ["S", "3a", 0, 0, 0.3843]], "relaxed_in": "r²SCAN", "starting_structure": "a calculated one, made by putting other elements into a structure from the Materials Project or the Crystallography Open Database and relaxing it with the learned potential PET-OMat"}, "ground_state": {"method": "r²SCAN", "program": "dft", "energy_above_hull_meV_per_atom": 12, "magnetic_order": "none"}, "notes_on_the_results": {"notes": ["By Löwdin's projections, As's p orbital along the axis of Vzz holds 1.45 electrons, and the two across it 1.21 each on average. These counts move charge from anions to cations, so they compare only between sites with like neighbours, and to about 0.03 electron. They can explain a change of tens of percent in a gradient, but no smaller one.", "The remaining notes are on the crystal's structure and ground state.", "At its size, the gap in r²SCAN is typically 20 to 40% too narrow, by our tests, and can be under half the real one."]}, "run_times": {"this_property": ["r²SCAN single point with electric field gradients (4 atoms, 500 k-points): 5 s on 4 vCPUs (AMD EPYC).", "r²SCAN single point (4 atoms, 500 k-points): 6 s on 4 vCPUs (AMD EPYC).", "Together these used 44 vCPU-seconds."]}}